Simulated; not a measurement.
{"formula": "YPTe", "space_group": "Pnma", "property": "electronic permittivity and Born charges", "method": {"name": "HSE06 perturbation theory, with the ions held, on the structure from r²SCAN", "program": "dft", "known_error": "In our tests of HSE06 on 19 crystals without moments, the electronic permittivity was typically 2% from the measured one, and at worst 35% too low."}, "notes": ["HSE06, or a U, can also open a gap in a crystal that is really a metal, and an insulator's response then doesn't apply to it.", "The structure's stability wasn't tested in HSE06.", "The remaining notes are on the crystal's structure and ground state.", "The ground state's two gaps alone don't show whether spin–orbit coupling has inverted the bands."], "caution": "Some of these results are doubtful; see the notes after them.", "structure": {"cell": {"a": 7.472, "b": 3.945, "c": 9.866}, "sites": [["Y", "4c", 0.2349, 0.25, 0.1572], ["P", "4c", 0.0841, 0.25, 0.4637], ["Te", "4c", 0.0862, 0.25, 0.8529]], "relaxed_in": "r²SCAN", "starting_structure": "a calculated one from the Alexandria database"}, "values": {"electronic_permittivity": null, "refractive_index": null, "principal_refractive_indices": null, "birefringence": null, "reflectance_below_the_gap": null, "electronic_polarisability_Å3_per_formula_unit": null, "electronic_permittivity_tensor": null, "born_charges_e": null}, "ground_state": {"method": "r²SCAN", "program": "dft", "energy_above_hull_meV_per_atom": 65, "magnetic_order": "none"}, "notes_on_the_results": {"notes": ["The numbers that follow are only as calculated, and are too unsure to count as results. The response to a field didn't converge with the k-points of our usual mesh, and no finer one was run. The DFT code puts the error of ε∞ at 22.", "Electronic permittivity ε∞, with the ions held: 19.43 along a, 20.30 along b and 18.24 along c, with a mean of 19.32. Well below the gap and above the vibrations, the mean gives a refractive index of 4.396, and the birefringence is 0.235.", "Born charges in e, as means over directions: Y +3.61 (principal values +3.20, +3.37 and +4.27), P −0.80 (principal values −2.18, −0.46 and +0.26), Te −2.82 (principal values −3.61, −2.74 and −2.10).", "The crystal has no gap in r²SCAN, and a separate run found one of 0.16 eV in HSE06. Band gap in HSE06, with spin–orbit coupling: 0.12 eV, against 0.16 eV without it.", "Where the gap without exact exchange is narrow or closed, as it is here, HSE06's electronic permittivity can be far off.", "The remaining notes are on the crystal's structure and ground state.", "The ground state's bands, in r²SCAN, touch or overlap only slightly, and that functional can close a real gap."]}, "run_times": {"this_property": ["HSE06 single point (12 atoms, 36 k-points): 31 s on 16 vCPUs (Intel Xeon).", "HSE06 DFPT permittivity and Born charges with their ground state (12 atoms, 36 k-points, 432-point k-mesh for the field's response in a reduced basis, 12-point k-mesh for the exact exchange in that response): 61 min on 32 vCPUs (Intel Xeon).", "Together these used 33 vCPU-hours."]}}